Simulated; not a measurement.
{"formula": "Tl2CO3", "space_group": "C2/m", "property": "Seebeck coefficient against doping and temperature", "of": {"carriers": "holes"}, "method": {"name": "Boltzmann equation at a constant relaxation time, on HSE06's bands with spin–orbit coupling, as our own script fitted them to its levels and r²SCAN's", "program": "The DFT code and BoltzTraP2 26.3.1", "known_error": "In our only tests with gaps over 1 eV in r²SCAN, on three oxides and TiCoSb, whose gaps reach 2.2 eV, it fell short of all 14 measured coefficients, typically by a third."}, "notes": ["BoltzTraP2 interpolated the bands from 586 k-points that symmetry leaves distinct, and misses further points near the edges by about 3 meV.", "Each mass is that of one parabolic band with as many holes and the same conductivity or Seebeck coefficient.", "The values without an axis are for grains of all orientations side by side. In so low a symmetry the axes are the conductivity's principal ones, which are found anew at each doping and temperature.", "While one sign of carrier conducts, the coefficient depends on how the relaxation time changes with energy, and not on its length. The second set of values has scattering in proportion to the density of states, which in doped crystals missed measurements by more, nearly always falling short, and sometimes had the wrong sign.", "Doping only moves the Fermi level in the static crystal's bands, which is crude at 10²¹ per cm³. Phonon drag and polarons are left out, and whether the crystal can be so doped or so heated isn't calculated.", "The remaining notes are on the crystal's structure and ground state.", "The gap in r²SCAN+rVV10 is typically 20 to 30% too narrow, by our tests.", "With spin–orbit coupling a gap in r²SCAN+rVV10 is usually too narrow, so it needn't be nearer the real one than the gap without."], "caution": "Some of these results are doubtful; see the notes after them.", "values": {"net_doping_per_cm3": [1e+18, 1e+19, 1e+20, 1e+21], "seebeck_coefficient_microvolt_per_K": {"300 K": [630, 432, 241, 89], "600 K": [724, 526, 330, 148], "900 K": [772, 574, 377, 186]}, "seebeck_coefficient_with_scattering_by_density_of_states_microvolt_per_K": {"300 K": [561, 364, 176, 45], "600 K": [662, 464, 270, 104], "900 K": [724, 526, 329, 150]}, "seebeck_coefficient_by_axis_microvolt_per_K": {"best conducting": {"300 K": [633, 435, 243, 80], "600 K": [725, 527, 330, 148], "900 K": [770, 572, 374, 183]}, "second": {"300 K": [629, 432, 241, 91], "600 K": [718, 520, 323, 138], "900 K": [768, 569, 372, 183]}, "third": {"300 K": [620, 422, 234, 112], "600 K": [741, 543, 348, 172], "900 K": [790, 591, 394, 201]}}, "conductivity_over_relaxation_time_1e18_per_ohm_m_s": {"300 K": [0.028, 0.28, 2.7, 22], "600 K": [0.022, 0.22, 2.2, 19], "900 K": [0.019, 0.19, 1.9, 17]}, "conductivity_over_relaxation_time_by_axis_1e18_per_ohm_m_s": {"best conducting": {"300 K": [0.036, 0.36, 3.5, 29], "600 K": [0.029, 0.29, 2.8, 25], "900 K": [0.024, 0.24, 2.4, 22]}, "second": {"300 K": [0.035, 0.35, 3.4, 29], "600 K": [0.029, 0.29, 2.8, 24], "900 K": [0.024, 0.24, 2.3, 21]}, "third": {"300 K": [0.012, 0.12, 1.1, 9.3], "600 K": [0.01, 0.1, 0.99, 9.4], "900 K": [0.0093, 0.093, 0.92, 8.9]}}, "fermi_level_below_the_valence_band_top_eV": {"300 K": [-0.12, -0.06, 0.0, 0.1], "600 K": [-0.31, -0.19, -0.07, 0.08], "900 K": [-0.52, -0.34, -0.16, 0.04]}, "conductivity_mass_in_electron_masses": {"300 K": [1.0, 1.0, 1.0, 1.3], "600 K": [1.3, 1.3, 1.3, 1.4], "900 K": [1.5, 1.5, 1.5, 1.6]}, "seebeck_mass_in_electron_masses": {"300 K": [2.9, 2.9, 2.9, 3.1], "600 K": [3.0, 3.0, 3.0, 3.0], "900 K": [2.9, 2.9, 2.9, 2.8]}, "highest_power_factor_over_relaxation_time_1e10_W_per_m_K2_s": {"300 K": 20, "600 K": 43, "900 K": 60}, "doping_at_that_power_factor_per_cm3": {"300 K": 4e+20, "600 K": 8e+20, "900 K": 1e+21}, "seebeck_coefficient_at_that_power_factor_microvolt_per_K": {"300 K": 138, "600 K": 164, "900 K": 186}, "gap_of_these_bands_eV": 3.46}, "structure": {"cell": {"a": 12.233, "b": 5.34, "c": 7.462, "beta": 122.83}, "sites": [["Tl", "4i", 0.0825, 0, 0.3056], ["Tl", "4i", 0.3652, 0, 0.2401], ["C", "4i", 0.3386, 0, 0.8064], ["O", "4i", 0.3333, 0, 0.6302], ["O", "8j", 0.1582, 0.2906, 0.103]], "relaxed_in": "r²SCAN+rVV10", "starting_structure": "a calculated one from the Materials Project"}, "ground_state": {"method": "r²SCAN+rVV10", "program": "dft", "energy_above_hull_meV_per_atom": 0, "magnetic_order": "none"}, "notes_on_the_results": {"notes": ["The bands are r²SCAN's, corrected by a fit to HSE06's own levels at 64 k-points. Near the edges the fit misses a point that is left out of it by about 22 meV, on average.", "The bands have a gap of 3.46 eV, against a gap of 2.96 eV in r²SCAN with spin–orbit coupling.", "Within 0.3 eV of their top, the valence bands have maxima at a point near k = (0.6, 0.33, −0.5) (4 valleys). Here k is in the reciprocal axes of the conventional cell. Valleys with a barrier of under 15 meV between them count as one.", "The highest power factor is sought among the dopings of 10¹⁷ to 10²¹ per cm³ that give the coefficient the carriers' own sign, and leave the Fermi level within 0.5 eV of the gap. At 900 K it is still rising at one of those limits."]}, "run_times": {"this_property": ["r²SCAN single point, 2 runs (12 atoms): 6 s (45 k-points) and 13 s (192 k-points) on 4 vCPUs (AMD EPYC).", "r²SCAN single point with band energies, 3 runs (12 atoms, 45 k-points): from 10 s (bands at 38 k-points) to 19 s (bands at 79 k-points) on 4 vCPUs (AMD EPYC), summing to 39 s.", "r²SCAN+SOC single point with band energies, 8 runs (12 atoms, 45 k-points): from 8 s (bands at 10 k-points) to 52 s (bands at 149 k-points) on 16 vCPUs, summing to 3.4 min.", "Gaussian-process model of a hybrid's correction to the bands, 5 runs: 2 to 3 s each on 4 vCPUs, summing to 12 s.", "HSE06+SOC single point with band energies, 4 runs (12 atoms, 3×3×3 k-mesh, light settings): from 71 s (bands at 12 k-points) to 2.3 min (bands at 18 k-points) on 16 vCPUs (Intel Xeon), summing to 6.8 min.", "BoltzTraP2, band interpolation and Boltzmann transport (12 atoms, 8 bands, 586 irreducible k-points): 7 s on 4 vCPUs (Intel Xeon).", "BoltzTraP2, band interpolation and search for valleys (12 atoms, 8 bands, 586 irreducible k-points): 4 s on 4 vCPUs (Intel Xeon).", "Together these used 2.8 vCPU-hours."]}}